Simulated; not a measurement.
{"formula": "CsKTlBi", "space_group": "F-43m", "property": "relaxed structure and formation energy", "method": {"name": "r²SCAN+rVV10", "program": "dft"}, "notes": ["A learned potential took the relaxation's first steps, and DFT finished it. No distortion of lower symmetry was looked for, except any that an order of spins or orbitals brings, so the crystal may be unstable against one.", "The values with spin–orbit coupling rest on a further run, with no atom moved. All the others leave it out. The states at the Fermi level that it has with the coupling are averaged over about 0.1 eV.", "The hull is built from a list of measured and predicted phases of these elements, in the same method. Most of those were relaxed by a learned potential and then loosely by DFT, which in a few left the potential's cell as it was.", "Without spin–orbit coupling, which lowers free atoms of Tl, Pb, Bi and Po, the cohesive energy is too high.", "The formation energy is relative to bcc Cs, bcc K, hcp Tl and rhombohedral Bi.", "Our list of phases has no other structure of this formula, so none was compared.", "Without spin–orbit coupling, the gap in r²SCAN+rVV10 of a compound of Pb, Bi or Po can be far wider than the real one, as it is in PbTe and Bi₂Te₃.", "With spin–orbit coupling a gap in r²SCAN+rVV10 is usually too narrow, so it needn't be nearer the real one than the gap without."], "caution": "Some of these results are doubtful; see the notes after them.", "structure": {"cell": {"a": 8.475}, "sites": [["Cs", "4a", 0, 0, 0], ["K", "4c", 0.25, 0.25, 0.25], ["Tl", "4d", 0.75, 0.75, 0.75], ["Bi", "4b", 0.5, 0.5, 0.5]], "relaxed_in": "r²SCAN+rVV10", "before_relaxation": {"source": "a calculated one from the Alexandria database", "space_group": "F-43m", "cell": {"a": 8.656}, "sites": [["Cs", "4a", 0, 0, 0], ["K", "4c", 0.25, 0.25, 0.25], ["Tl", "4d", 0.75, 0.75, 0.75], ["Bi", "4b", 0.5, 0.5, 0.5]]}}, "values": {"formation_energy_eV_per_atom": -0.384, "energy_above_hull_meV_per_atom": 48, "cohesive_energy_eV_per_atom": 2.03, "band_gap_eV": 0.1, "gap_is_direct": false, "least_direct_gap_eV": 1.0, "density_g_per_cm3": 6.39, "volume_Å3_per_atom": 38.05, "magnetic_order": "none", "formation_energy_with_spin_orbit_eV_per_atom": -0.389, "band_gap_with_spin_orbit_eV": 0.0, "states_at_fermi_level_with_spin_orbit_per_eV_per_atom": 0.19, "dimensions_of_bonding": 3, "is_polar": false, "nearest_neighbours_Å": {"Cs–K": 3.67, "K–Bi": 3.67, "Tl–Bi": 3.67}, "neighbours": {"Cs": "4 K at 3.67 Å, 4 Tl at 3.67 Å and 6 Bi at 4.24 Å", "K": "4 Bi at 3.67 Å, 4 Cs at 3.67 Å and 6 Tl at 4.24 Å", "Tl": "4 Bi at 3.67 Å, 4 Cs at 3.67 Å and 6 K at 4.24 Å", "Bi": "4 K at 3.67 Å, 4 Tl at 3.67 Å and 6 Cs at 4.24 Å"}, "lowest_mixture_of_other_formulas": [{"formula": "Cs2TlBi", "space_group": "Pbcm", "share_of_atoms": 0.5, "formation_energy_eV_per_atom": -0.457, "structure_is_by_analogy": true}, {"formula": "K2TlBi", "space_group": "Pbcm", "share_of_atoms": 0.5, "formation_energy_eV_per_atom": -0.406, "structure_is_by_analogy": true}], "energy_above_that_mixture_meV_per_atom": 48}, "notes_on_the_results": {"notes": ["With a gap as narrow as this crystal's, r²SCAN+rVV10 can put the wrong valley lowest, as it does in Ge.", "No moments survive from a start with parallel spins.", "The band gap is indirect, from W to a point near k = (0.5, 0, 0). The least direct gap lies at a point near k = (0.57, 0, 0). Here k is in the reciprocal axes of the conventional cell.", "With spin–orbit coupling it has no gap, as the valence and conduction bands overlap by at least 0.43 eV."], "on_the_method": {"known_error": "On compounds with a large volume per atom in our tests, it missed measured formation enthalpies by 0.06 eV per atom and volumes by 1.7% on average. Its competing phases and elements may have used any of our builds. Put on one zero, their energies agreed within 0.13 meV per atom in nine of ten, but about one magnetic run in fifty ended in another state."}}, "run_times": {"relaxation_and_ground_state": ["The learned potential PET-MAD, first guess at the structure, which DFT may not use (4 atoms): 9 s on 4 vCPUs (AMD EPYC).", "r²SCAN+rVV10 single point, 4 runs (4 atoms): from 4 s (5×5×5 k-mesh, light settings) to 10 s (4×4×4 k-mesh, spin-polarised) on 4 vCPUs (Intel Xeon), summing to 30 s.", "r²SCAN+rVV10 relaxation, 2 runs (4 atoms): 11 s (7×7×7 k-mesh, 2 steps) and 12 s (5×5×5 k-mesh, 5 steps) on 4 vCPUs (Intel Xeon).", "r²SCAN+rVV10 single point with band energies, 2 runs (4 atoms, 6×6×6 k-mesh): 10 s (bands at 49 k-points) and 14 s (bands at 30 k-points) on 4 vCPUs (Intel Xeon).", "r²SCAN+rVV10+SOC single point with band energies (4 atoms, 5×5×5 k-mesh, bands at 12 k-points): 17 s on 4 vCPUs (Intel Xeon).", "r²SCAN+rVV10+SOC single point with density of states (4 atoms, 1,024 k-points): 14 s on 16 vCPUs (Intel Xeon).", "Together these used 11 vCPU-minutes."]}}